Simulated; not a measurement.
{"formula": "NiIrZn", "space_group": "I4mm", "property": "orbital make-up of the electronic states", "method": {"name": "r²SCAN, with Löwdin's projections of the states", "program": "our DFT code", "known_error": "In our tests on 61 crystals, our DFT code and VASP agreed within 0.05 eV on a centre and 1 point on a share nine times in ten, but another choice of orbitals often changes a share by 10 to 60% of itself, and typically moves a centre by 0.1 eV, or by 0.3 for an early metal's d and 0.7 for a metal's p."}, "notes": ["Our DFT code projects the states on free atoms' orbitals, made orthogonal by Löwdin's method, and our own script averages over energy, so counts and shares are approximate.", "A shell's centre is the mean energy of the middle 80% of its filled states, over all its element's atoms, and its marks are the means around their 10% and 90% points. Its count includes its share of the bonds, so a formally empty shell has one too.", "In our tests against measurement (in arXiv:1505.05245 and arXiv:2007.11150), r²SCAN put the d states of Zn and Cd 1.6 to 3.2 eV too high.", "Energies are from the Fermi level, and states are counted down to −12 eV, or −17 for Zn 3d. A shell may have gaps between its marks, so its centre is a mean and needn't be a level. Weight in a distant band can pull a mark far out, and the centre too.", "Densities of states are of both spins, and are converged to about 5%, except beside narrow peaks and in dips. Those at the Fermi level are averaged over about 0.1 eV, so beside a steep edge they take in its tail.", "The rest of the states lies in shells that aren't named, such as most elements' outer s, or in no orbital, as between the atoms. Most metals' empty p shells aren't projected on, so their neighbours' counts and shares take in part of that weight.", "These states are calculated without spin–orbit coupling, which would split Ir 5d.", "The remaining notes are on the crystal's structure and ground state.", "The magnetic orders were compared without spin–orbit coupling, which is strong on Ir, and can change which is lowest.", "r²SCAN can give a metal moments that are too large, or that the real one lacks, and can choose the wrong order."], "values": {"filled_shells": {"Ni 3d": {"electrons_per_atom": 8.8, "centre_eV": -2.17, "lower_mark_eV": -4.3, "upper_mark_eV": -0.8}, "Ir 5d": {"electrons_per_atom": 8.1, "centre_eV": -3.32, "lower_mark_eV": -6.1, "upper_mark_eV": -0.7}, "Zn 3d": {"electrons_per_atom": 10.0, "centre_eV": -7.51, "lower_mark_eV": -8.0, "upper_mark_eV": -6.6}}, "states_at_the_fermi_level_per_eV_per_atom": 0.69, "mean_states_per_eV_per_atom_in_ranges_from_the_fermi_level": {"−1.5 to 0 eV": 1.04, "−0.3 to 0 eV": 0.7, "0 to 0.3 eV": 0.83, "0 to 1.5 eV": 0.53}, "shares_at_the_fermi_level_percent": {"Ir 5d": 46, "Ni 3d": 41, "Zn 3d": 1, "the rest": 12}, "states_at_the_fermi_level_per_eV_per_atom_of_its_element": {"Ni 3d": 0.85, "Ir 5d": 0.96, "Zn 3d": 0.013}}, "structure": {"cell": {"a": 2.689, "c": 10.602}, "sites": [["Ni", "2a", 0, 0, 0], ["Ir", "2a", 0, 0, 0.3405], ["Zn", "2a", 0, 0, 0.6618]], "relaxed_in": "r²SCAN", "starting_structure": "a calculated one from the Alexandria database"}, "ground_state": {"method": "r²SCAN", "program": "our DFT code", "energy_above_hull_meV_per_atom": 90, "magnetic_order": "antiferromagnetic"}, "notes_on_the_results": {"notes": ["Within 1.5 eV of the Fermi level the density of states, per eV and atom and averaged over about 0.1 eV, is highest (1.65) at −1.00 eV. Within 1.5 eV of the Fermi level it is lowest (0.23) at the upper end of that range."]}, "run_times": {"this_property": ["Our DFT code, r²SCAN single point with density of states (6 atoms, 676 k-points, 4,032-point k-mesh for the density of states, spin-polarised): 16 s on 16 vCPUs (AMD EPYC)."]}}